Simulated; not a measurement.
{"formula": "BaYAgSe3", "space_group": "Cmcm", "property": "point defect", "of": {"defect": "F on Se's site", "site": ["Se", "8f", 0, 0.3629, 0.0494]}, "method": {"name": "HSE06 supercell at one k-point, with the atoms held where r²SCAN+rVV10 left them after a search in PBEsol, and corrected for its size", "program": "VASP 6.6.1, with our DFT code for the band gap and the permittivities, and pydefect 0.10.1 for the correction", "known_error": "Twenty donors' levels were 0.13 eV from measured ones on average, but the eight deeper than 0.1 eV were 0.3 off and the worst 1.2."}, "notes": ["Only the nearest neighbours are listed, so longer bonds may be left out.", "The remaining notes are on the crystal's structure and ground state.", "r²SCAN+rVV10 puts Cu's and Ag's filled d levels too high, so such a compound's gap is typically 0.6 to 1.1 eV too narrow, and can close."], "caution": "Some of these results are doubtful; see the notes after them.", "values": {"host_band_gap_eV": 2.07, "stable_charges": [1, -1], "further_charges_may_be_stable": true, "transition_levels": [{"charges": "+1/-1", "above_valence_band_eV": 2.02, "below_conduction_band_eV": 0.05}]}, "structure": {"cell": {"a": 4.253, "b": 14.098, "c": 10.678}, "sites": [["Ag", "4c", 0, 0.4682, 0.25], ["Ba", "4c", 0, 0.7503, 0.25], ["Y", "4a", 0, 0, 0], ["Se", "4c", 0, 0.0787, 0.25], ["Se", "8f", 0, 0.3629, 0.0494]], "relaxed_in": "r²SCAN+rVV10", "starting_structure": "a measured one from the Crystallography Open Database"}, "ground_state": {"method": "r²SCAN+rVV10", "program": "our DFT code", "energy_above_hull_meV_per_atom": 0, "magnetic_order": "none"}, "notes_on_the_results": {"notes": ["Charges from +1 to −1 were calculated, in a supercell of 48 atoms whose images lie 9.5 Å apart. There, at one mean-value k-point, away from Γ, VASP relaxed ten defect structures with PBEsol, and then, with r²SCAN+rVV10, the best at each charge that the defect held. A relaxation stops, often at its first step in the second functional, once it is predicted to gain under 4 meV more in the first or 8 meV in the second, and that gain is counted. One that runs out of steps may have up to 50 meV left. The size correction (after Kumagai and Oba) uses a static permittivity of 12.8 to 16.5 by axis. Of two sites it is on the one that is lowest at a charge of +1, by 0.22 eV in PBEsol. Its other charges were started only there, and on another site its levels may differ.", "VASP then ran HSE06 on two of the defect's structures and on the perfect cell, with the atoms held. Those are the states that were stable in r²SCAN or might become so, and the hybrid hasn't tested any other charge. The valence-band top is the perfect cell's highest level, moved by r²SCAN's step from its k-point to the true top, and the gap of 2.1 eV is HSE06's by our DFT code.", "As the Fermi level rises through the gap, the defect's charge goes from +1 to −1. (+1/−1) lies 2.02 eV above the valence-band top and 0.05 eV below the conduction-band bottom. It takes more than one electron at once, but there the charge 0 lies 0.01 eV higher by a hydrogen-like estimate, so near that a negative U isn't shown.", "Counting from the valence-band top, the study from r²SCAN+rVV10's energies, in the same gap, has (+1/−1) at 1.84 eV.", "At a charge of +1, it has 2 Y at 2.32 Å and 1 Ag at 2.69 Å, where Se had 1 Ag at 2.61 Å, 2 Y at 2.92 Å and 3 Ba at 3.41 to 3.57 Å (of which 3 Ba are now 4.12 to 4.14 Å away), and lies 1.0 Å off the site. At a charge of −1, it has 2 Y at 2.33 Å and 1 Ba at 2.83 Å, where Se had 1 Ag at 2.61 Å, 2 Y at 2.92 Å and 3 Ba at 3.41 to 3.57 Å (of which 1 Ag is now 3.07 Å away and 2 Ba are now 4.52 Å away), and lies 1.2 Å off the site.", "The level (+1/−1) lies so near the conduction-band bottom that the charge −1 may not be stable."]}, "run_times": {"this_property": ["Our DFT code, r²SCAN single point, 2 runs (12 atoms): 15 s (48 k-points) and 25 s (144 k-points) on 4 vCPUs (AMD EPYC).", "Our DFT code, r²SCAN single point with band energies (12 atoms, 48 k-points, bands at 52 k-points): 10 s on 16 vCPUs (AMD EPYC).", "Our DFT code, r²SCAN single point with band energies, 2 runs (12 atoms): 11 s (48 k-points, bands at 8 k-points) and 13 s (81 k-points, bands at 4 k-points) on 4 vCPUs (AMD EPYC).", "Our DFT code, HSE06 single point (12 atoms, 48 k-points): 1.8 min on 16 vCPUs (AMD EPYC).", "Our DFT code, r²SCAN DFPT Γ-point phonons, permittivity and Born charges with their ground state (12 atoms, 81 k-points, further k-points of its own for the field's response): 76 s on 16 vCPUs (AMD EPYC).", "pydefect, finite-size charge corrections, 11 runs: 2 to 3 s each on 4 vCPUs, summing to 24 s.", "Its runs, timed or not, include those on the perfect crystal, and the semilocal search for the defect's structures."]}}